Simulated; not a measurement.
{"formula": "Hf2PtAl3", "space_group": "R-3m", "property": "surface energy and work function", "of": {"face": "(0 1 -1 2)", "terminations": ["half a plane of Hf, with PtAl at 0.93 Å beneath it as cut", "half a plane of Hf, with 2 Al at 0.92 Å beneath it as cut"]}, "method": {"name": "r²SCAN on a slab", "program": "dft", "known_error": "In our r²SCAN tests on four faces of Fe and Ni, work functions were 0.25 to 1.0 eV too low, and Fe's mean surface energy matched measurement; other magnets' are untested."}, "notes": ["The slab was started in the crystal's magnetic order, and no other was tried at the face.", "The surface stress is rough: in our test on one face of a metal, it went from 0.8 to 1.9 N/m with the mesh and the thickness.", "The cut leaves half of one plane on each side, and a face that ends in a whole plane can have very different values.", "The cut breaks 27.5 Hf–Al (3.02 to 3.07 Å), 9.2 Hf–Pt (3.08 Å), 7.3 Al–Al (2.63 Å), 7.3 Hf–Hf (3.17 to 3.21 Å) and 7.3 Pt–Al (2.59 Å) bonds per nm², for the two new faces together.", "The slab's two sides differ, so its energy and stress are their means, and any pair of numbers is in the order of the terminations.", "The slab is bare and stoichiometric. A learned potential (PET-OMat) chose its cut and starting positions, from which r²SCAN relaxed it, with its middle held. A reconstruction may have been missed, and no other thickness was tried.", "The values leave out spin–orbit coupling."], "caution": "The crystal's structure or ground state is in some doubt; see the notes after the results.", "values": {"mean_surface_energy_J_per_m2": 2.11, "work_function_eV": [4.0, 3.78], "mean_tensile_surface_stress_averaged_over_directions_N_per_m": 2.1, "outer_atoms_move_out_from_slab_middle_A": [{"Hf": -0.29}, {"Hf": -0.26}]}, "structure": {"cell": {"a": 5.267, "c": 12.598}, "sites": [["Hf", "6c", 0, 0, 0.3742], ["Pt", "3a", 0, 0, 0], ["Al", "9d", 0.5, 0, 0.5]], "relaxed_in": "r²SCAN", "starting_structure": "a calculated one, made by putting other elements into a structure from the Materials Project or the Crystallography Open Database and relaxing it with the learned potential PET-OMat", "slab": {"atoms": 36, "thickness_A": 11.1, "surface_cell": {"a": 5.27, "b": 10.37, "gamma": 90.0}}}, "ground_state": {"method": "r²SCAN", "program": "dft", "energy_above_hull_meV_per_atom": 9, "magnetic_order": "antiferromagnetic", "kind_of_order_is_decided_in_this_method": false}, "notes_on_the_results": {"notes": ["Another cut of this face gives 2.12 J/m², as the mean of its two sides.", "Another cut of this face gives 2.12 J/m².", "The remaining notes are on the crystal's structure and ground state.", "The crystal lies 9 meV per atom above another structure of this formula, one from our own calculations in space group Ama2.", "The magnetic order is undecided, since the lowest states are too close to rank with confidence. Only some starts reach its moments, and DFT often gives such a metal moments that the real one lacks, so this one's may not be real.", "Spin–orbit coupling takes the ground state's density of states at the Fermi level from 0.35 to 0.46 per eV per atom.", "Spin–orbit coupling takes the ground state's largest spin moment from 0.22 to 0.07 μB."]}, "run_times": {"this_property": ["The learned potential PET-OMat, first guess at the structure, which DFT may not use (12 atoms): 9 s on 4 vCPUs (AMD EPYC).", "The learned potential PET-OMat, screening and relaxations of candidate slabs, 4 runs (at most 96 atoms): from 47 s (1 face) to 3.7 min (12 faces) on 16 vCPUs (AMD EPYC), summing to 6.5 min.", "r²SCAN relaxation in a fixed cell, 4 runs (36 atoms, spin-polarised, cell with vacuum): from 81 s (28 k-points, 5 steps) to 8.9 min (28 k-points, 7 steps) on 16 vCPUs (AMD EPYC), summing to 16 min.", "r²SCAN relaxation in a fixed cell (24 atoms, 49 k-points, spin-polarised, cell with vacuum, 5 steps): 3.0 min on 4 vCPUs (AMD EPYC 9R45).", "r²SCAN single point, 4 runs (36 atoms, spin-polarised, cell with vacuum): from 3.1 min to 5.1 min (both of those: 66 k-points) on 16 vCPUs (AMD EPYC), summing to 16 min.", "r²SCAN single point, 4 runs (spin-polarised): from 3.2 min (12 atoms, 1,188 k-points) to 9.7 min (12 atoms, 1,232 k-points) on 4 vCPUs, summing to 22 min.", "Together these used 12 vCPU-hours.", "These runs were for 5 cuts of its faces together."]}}